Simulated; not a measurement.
{"formula": "La6CoRh2Pt", "space_group": "R3", "property": "electric field gradients and quadrupole couplings", "method": {"name": "r²SCAN", "program": "dft", "known_error": "These runs use's own PAW data, which differ from the ground state's."}, "notes": ["The gradients are for atoms at rest. Vzz is the tensor's principal value of largest size. A coupling is the size of eQVzz/h, for the isotope's tabulated quadrupole moment Q (Stone, IAEA, INDC(NDS)-0833, 2021). A site's number counts its element's sites in the structure's order.", "Spin–orbit coupling is left out, which can move the gradients at and beside Pt. In our tests it moved some heavy elements' by next to nothing, and Bi's in Bi₂Se₃ by over half.", "We haven't compared a gradient at Pt with measurement, so the known error doesn't cover it.", "The remaining notes are on the crystal's structure and ground state.", "r²SCAN puts the magnetic metals Cr, Fe and Co too low in energy beside many of their compounds, so one that has been made can seem unstable, most of all where that element is among its competing phases."], "caution": "Some of these results are doubtful; see the notes after them.", "values": {"sites": {"La1": {"Vzz_1e21_V_per_m2": -8.31, "asymmetry": 0.83, "isotope": "139La", "quadrupole_coupling_size_MHz": 41.4, "highest_NQR_line_MHz": 8.22}, "La2": {"Vzz_1e21_V_per_m2": 6.75, "asymmetry": 0.65, "isotope": "139La", "quadrupole_coupling_size_MHz": 33.6, "highest_NQR_line_MHz": 6.89}, "Co": {"Vzz_1e21_V_per_m2": -1.6, "asymmetry": 0.0, "isotope": "59Co", "quadrupole_coupling_size_MHz": 16.2, "highest_NQR_line_MHz": 3.48}, "Rh1": {"Vzz_1e21_V_per_m2": -5.07, "asymmetry": 0.0}, "Rh2": {"Vzz_1e21_V_per_m2": -6.3, "asymmetry": 0.0}, "Pt": {"Vzz_1e21_V_per_m2": -13.8, "asymmetry": 0.0, "Vzz_axis": "along c (towards a neighbouring Rh)"}}}, "structure": {"cell": {"a": 7.163, "c": 19.775}, "sites": [["La", "9b", 0.0036, 0.6621, 0], ["La", "9b", 0.0158, 0.3419, 0.1626], ["Co", "3a", 0, 0, 0.4088], ["Rh", "3a", 0, 0, 0.2503], ["Rh", "3a", 0, 0, 0.7545], ["Pt", "3a", 0, 0, 0.9119]], "relaxed_in": "r²SCAN", "starting_structure": "a calculated one from the Alexandria database"}, "ground_state": {"method": "r²SCAN", "program": "dft", "energy_above_hull_meV_per_atom": 81, "magnetic_order": "none"}, "notes_on_the_results": {"notes": ["By Löwdin's projections in the DFT code, Pt's d orbitals hold 8.99 electrons, and dxy + dx²−y² − (dxz + dyz)/2 − dz² is +0.02, with z along the axis of Vzz. These counts move charge from anions to cations, so they compare only between sites with like neighbours, and to about 0.03 electron. A positive imbalance makes Vzz more positive, but uneven p orbitals, which aren't counted, often outweigh it.", "The gradient at Pt is what is left of large parts that cancel.", "At La1, La2, Co, Rh1 and Rh2, a coarser mesh of k-points may change the gradient by up to a quarter, or by 0.04 × 10²¹ V/m² where it is small.", "Where the asymmetry is near 1, Vzz's sign and axis say little."]}, "run_times": {"this_property": ["r²SCAN single point with electric field gradients (10 atoms, 12×12×12 k-mesh): 3.1 min on 16 vCPUs (Intel Xeon).", "r²SCAN single point with electric field gradients on a coarser k-mesh as a check (10 atoms, 9×9×9 k-mesh): 3.0 min on 4 vCPUs (Intel Xeon).", "r²SCAN single point (10 atoms, 7×7×7 k-mesh): 29 s on 16 vCPUs (AMD EPYC).", "Together these used 70 vCPU-minutes."]}}